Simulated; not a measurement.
{"formula": "SrFe2(SeO3)4", "space_group": "P2/m", "property": "refractive index and optical absorption", "method": {"name": "r²SCAN+U by independent particles, moved to HSE06's gap, without excitons, local fields, phonons or spin–orbit coupling", "program": "dft", "known_error": "We have no test on magnets, and in our tests on 54 other crystals with direct gaps over 1.2 eV, it missed the refractive index measured below the gap by 3% on average."}, "notes": ["In a magnet one shift for all transitions is crude, and those within an ion's own shell, which colour many such crystals, are missing.", "The onsets share the error of HSE06's gap. In our tests on 44 magnetic insulators of 3d metals, HSE06 missed the measured gap, mostly an edge of absorption, by 0.7 eV on average, and was usually too wide.", "The remaining notes are on the crystal's structure and ground state.", "In our tests on oxides, the gap in r²SCAN with a U missed measured ones by 0.5 eV on average, and was about as often too wide as too narrow.", "r²SCAN+U can choose the wrong magnetic order, or give one to a crystal that really has none."], "values": {"refractive_index_at_long_wavelengths": 1.93, "electronic_permittivity": 3.71, "refractive_index_at_589_nm": 1.98, "refractive_index_at_589_nm_by_polarisation": {"at 44° from c": 1.94, "at 43° from a": 1.97, "along b": 2.04}, "birefringence_at_long_wavelengths": 0.087, "birefringence_at_589_nm": 0.097, "abbe_number": 21, "onset_of_direct_absorption_at_1_per_μm_eV": 3.56, "onset_above_band_gap_eV": 0.09, "onset_of_direct_absorption_at_10_per_μm_eV": 4.17, "direct_absorption_at_589_nm_per_μm": 0, "efficiency_of_an_ideal_solar_cell_0.5_μm_thick_by_direct_absorption_percent": 0.9}, "structure": {"cell": {"a": 7.109, "b": 5.403, "c": 7.184, "beta": 91.5}, "sites": [["Sr", "1a", 0, 0, 0], ["Fe", "1c", 0, 0, 0.5], ["Fe", "1e", 0.5, 0.5, 0], ["Se", "2m", 0.4114, 0, 0.7789], ["Se", "2n", 0.2066, 0.5, 0.3909], ["O", "2m", 0.269, 0, 0.5873], ["O", "2n", 0.3942, 0.5, 0.254], ["O", "4o", 0.0727, 0.2567, 0.3063], ["O", "4o", 0.3173, 0.234, 0.9103]], "relaxed_in": "r²SCAN+U (U = 2.5 eV on Fe)", "starting_structure": "a calculated one from the Materials Project"}, "ground_state": {"method": "r²SCAN+U", "program": "dft", "energy_above_hull_meV_per_atom": 5, "magnetic_order": "antiferromagnetic"}, "notes_on_the_results": {"notes": ["Every transition is moved up by 0.92 eV, which makes the least direct gap 3.50 eV, as in HSE06. The band gap in HSE06 is 3.48 eV, and without phonons nothing is absorbed between the two.", "The transition across r²SCAN+U's least direct gap is weak: its Kane energy 2|p|²/m is 0.01 eV, as a mean over polarisations. No transition at that point up to 3.0 eV higher has a mean Kane energy of 1 eV.", "Some polarisation reaches 1 per μm at 3.54 eV, and at 3.71 eV all of them do, a spread of 0.17 eV. The first polarisation lies at 44° from b and the last at 31° from c, 90° apart.", "Up to 11 eV, the mean ε₂, smoothed, has peaks of 2.8 at 4.9 eV, 2.2 at 5.8 eV and 4.0 at 7.2 eV."]}, "run_times": {"this_property": ["HSE06 single point with band energies (38 atoms, 18 k-points, bands at 8 k-points, spin-polarised): 2.0 min on 32 vCPUs (AMD EPYC).", "r²SCAN+U single point with independent-particle optics, 2 runs (38 atoms, 84 k-points, spin-polarised): 2.9 min (1 k-point for the optics, 90 empty bands) and 45 min (147 empty bands) on 16 vCPUs (AMD EPYC).", "Together these used 14 vCPU-hours."]}}